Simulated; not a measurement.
{"formula": "ScMg5Pd2", "space_group": "Immm", "property": "Bader charges", "method": {"name": "r²SCAN, with Bader's analysis of the density", "program": "our DFT code", "known_error": "In our tests on over 100 crystals, our DFT code's and VASP's mean charges of an element differed by 0.01 e in the median, and by about 0.3 e at most, in perchlorates, where our DFT code's match a calculation with all the electrons."}, "notes": ["A Bader charge is not an oxidation state: in a salt it's usually smaller, and in an alloy it also counts how the atoms share the space.", "Our own script averages the atoms' charges, and gives any maximum of the density on a bond between two like atoms of a non-metal or metalloid to those atoms.", "Electrons between the atoms, as in an electride, count as an atom's unless the density has a maximum there."], "caution": "Some of these results are doubtful; see the notes after them.", "structure": {"cell": {"a": 3.407, "b": 8.707, "c": 10.574}, "sites": [["Sc", "2a", 0, 0, 0], ["Mg", "2d", 0.5, 0, 0.5], ["Mg", "8l", 0, 0.2026, 0.3527], ["Pd", "4j", 0.5, 0, 0.2211]], "relaxed_in": "r²SCAN", "starting_structure": "a calculated one from the Alexandria database"}, "values": {"mean_charges_e": {"Sc": 1.52, "Mg": null, "Pd": -3.25}, "mean_basin_volumes_Å3": {"Sc": 14.0, "Mg": 9.4, "Pd": 42.6}, "electrons_outside_the_atoms_per_formula_unit": null}, "ground_state": {"method": "r²SCAN", "program": "our DFT code", "energy_above_hull_meV_per_atom": 105, "magnetic_order": "none"}, "notes_on_the_results": {"notes": ["The density has maxima away from the nuclei, whose 1.10 electrons per formula unit belong to no atom.", "Some are so faint that a small change of the density could remove them. Mg has +1.22 e with them and about +1.00 without, so its charge is not settled.", "The basins leave out 7% of the cell, where the density is under 0.001 electrons per bohr³ or belongs to no atom."]}, "run_times": {"this_property": ["Our DFT code, r²SCAN single point with Bader charges (8 atoms, 576 k-points): 77 s on 4 vCPUs (Intel Xeon)."]}}